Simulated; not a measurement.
{"formula": "CrTiGeO6", "space_group": "P4_2nm", "property": "infrared spectrum", "method": {"name": "r²SCAN+U (U = 1 eV on Cr and 1.4 eV on Ti), from the harmonic vibrations at Γ and the Born charges, with those charges from Berry phases, and with the electronic permittivity in HSE06", "program": "dft", "known_error": "In our tests of r²SCAN on 200 measured infrared and Raman lines of 41 crystals, half of the frequencies were within 1.6% and nine in ten within 7%, soft ones worst, but no intensity was compared with a measurement; none of those tests was on a magnet."}, "notes": ["In our tests HSE06's electronic permittivity was 5% below the measured one in MnO, and 7 to 25% below PBEsol+U's in four oxides.", "By symmetry, the optical modes are 3B1 + 9B2, seen in Raman spectra alone; 8A1 + 14E, seen in both Raman and infrared spectra; and 3A2, seen in neither.", "Only a few kinds of bond are examined in naming a mode's motion, so it may also stretch others.", "The lines are at their harmonic, transverse frequencies, and a negative one is imaginary. Stability away from Γ wasn't calculated. Intensities are areas, averaged over directions and for a mole of the formula as it's written. A relative one has the largest as 100, and is null where symmetry forbids the line. Brackets give the direction of the field that is absorbed. Only the main shares of the kinetic energy are given.", "The remaining notes are on the crystal's structure and ground state.", "r²SCAN+U can choose the wrong magnetic order, or give one to a crystal that really has none."], "caution": "Some of these results are doubtful; see the notes after them.", "structure": {"cell": {"a": 4.471, "c": 8.789}, "sites": [["Cr", "2a", 0, 0, 0], ["Ti", "2a", 0, 0, 0.3283], ["Ge", "2a", 0, 0, 0.6669], ["O", "4c", 0.1911, 0.1911, 0.8318], ["O", "4c", 0.199, 0.199, 0.5049], ["O", "4c", 0.2011, 0.2011, 0.1658]], "relaxed_in": "r²SCAN+U (U = 1 eV on Cr and 1.4 eV on Ti)", "starting_structure": "a calculated one from the Alexandria database"}, "values": {"infrared_active_lines": 22, "strongest_line_cm-1": null, "as_calculated_for_the_unstable_structure": {"strongest_line_cm-1": null, "its_intensity_km_per_mol": null, "total_intensity_km_per_mol": 16783, "highest_polar_longitudinal_frequency_cm-1": 841, "lines": [{"frequency_cm-1": -81, "symmetry": "E (⊥ c)", "relative_intensity": 100, "raman_active": true, "kinetic_energy": "O 43%, Ti 39%, Ge 15%"}, {"frequency_cm-1": 142, "symmetry": "E (⊥ c)", "relative_intensity": 0, "raman_active": true, "kinetic_energy": "Ti 48%, Cr 38%"}, {"frequency_cm-1": 156, "symmetry": "B1", "relative_intensity": null, "raman_active": true, "kinetic_energy": "O 100%"}, {"frequency_cm-1": 171, "symmetry": "E (⊥ c)", "relative_intensity": 42, "raman_active": true, "kinetic_energy": "Ge 52%, Ti 17%, O 16%"}, {"frequency_cm-1": 199, "symmetry": "B2", "relative_intensity": null, "raman_active": true, "kinetic_energy": "Ge 47%, Ti 25%, Cr 21%"}, {"frequency_cm-1": 244, "symmetry": "A2", "relative_intensity": null, "raman_active": false, "kinetic_energy": "O 100%"}, {"frequency_cm-1": 258, "symmetry": "E (⊥ c)", "relative_intensity": 68, "raman_active": true, "kinetic_energy": "O 79%, Ge 17%"}, {"frequency_cm-1": 288, "symmetry": "A2", "relative_intensity": null, "raman_active": false, "kinetic_energy": "O 100%"}, {"frequency_cm-1": 296, "symmetry": "E (⊥ c)", "relative_intensity": 2, "raman_active": true, "kinetic_energy": "Ge 42%, O 41%"}, {"frequency_cm-1": 310, "symmetry": "B2", "relative_intensity": null, "raman_active": true, "kinetic_energy": "Ge 36%, Ti 30%, O 26%"}, {"frequency_cm-1": 319, "symmetry": "E (⊥ c)", "relative_intensity": 2, "raman_active": true, "kinetic_energy": "Cr 51%, O 28%, Ti 15%"}, {"frequency_cm-1": 338, "symmetry": "A1 (∥ c)", "relative_intensity": 31, "raman_active": true, "kinetic_energy": "Ti 67%, Ge 24%"}, {"frequency_cm-1": 341, "symmetry": "E (⊥ c)", "relative_intensity": 18, "raman_active": true, "kinetic_energy": "O 74%, Cr 16%"}, {"frequency_cm-1": 350, "symmetry": "B2", "relative_intensity": null, "raman_active": true, "kinetic_energy": "Cr 44%, O 31%, Ti 23%"}, {"frequency_cm-1": 369, "symmetry": "A1 (∥ c)", "relative_intensity": 61, "raman_active": true, "kinetic_energy": "Ge 47%, O 34%"}, {"frequency_cm-1": 384, "symmetry": "E (⊥ c)", "relative_intensity": 3, "raman_active": true, "kinetic_energy": "O 56%, Cr 20%"}, {"frequency_cm-1": 396, "symmetry": "B1", "relative_intensity": null, "raman_active": true, "kinetic_energy": "O 100%"}, {"frequency_cm-1": 402, "symmetry": "E (⊥ c)", "relative_intensity": 4, "raman_active": true, "kinetic_energy": "O 53%, Ti 23%"}, {"frequency_cm-1": 424, "symmetry": "B1", "relative_intensity": null, "raman_active": true, "kinetic_energy": "O 100%"}, {"frequency_cm-1": 433, "symmetry": "A1 (∥ c)", "relative_intensity": 52, "raman_active": true, "kinetic_energy": "Cr 68%, O 26%", "motion": "stretches Cr–O"}, {"frequency_cm-1": 434, "symmetry": "E (⊥ c)", "relative_intensity": 2, "raman_active": true, "kinetic_energy": "O 90%"}, {"frequency_cm-1": 462, "symmetry": "A2", "relative_intensity": null, "raman_active": false, "kinetic_energy": "O 100%"}, {"frequency_cm-1": 477, "symmetry": "E (⊥ c)", "relative_intensity": 4, "raman_active": true, "kinetic_energy": "O 99%", "motion": "stretches Ge–O"}, {"frequency_cm-1": 512, "symmetry": "E (⊥ c)", "relative_intensity": 39, "raman_active": true, "kinetic_energy": "O 92%"}, {"frequency_cm-1": 527, "symmetry": "B2", "relative_intensity": null, "raman_active": true, "kinetic_energy": "O 96%"}, {"frequency_cm-1": 534, "symmetry": "E (⊥ c)", "relative_intensity": 1, "raman_active": true, "kinetic_energy": "O 95%", "motion": "stretches Ge–O"}, {"frequency_cm-1": 544, "symmetry": "A1 (∥ c)", "relative_intensity": 0, "raman_active": true, "kinetic_energy": "O 99%", "motion": "stretches Ge–O"}, {"frequency_cm-1": 557, "symmetry": "B2", "relative_intensity": null, "raman_active": true, "kinetic_energy": "O 97%", "motion": "stretches Ge–O and Cr–O"}, {"frequency_cm-1": 587, "symmetry": "A1 (∥ c)", "relative_intensity": 0, "raman_active": true, "kinetic_energy": "O 99%", "motion": "stretches Cr–O"}, {"frequency_cm-1": 624, "symmetry": "A1 (∥ c)", "relative_intensity": 0, "raman_active": true, "kinetic_energy": "O 99%"}, {"frequency_cm-1": 636, "symmetry": "E (⊥ c)", "relative_intensity": 41, "raman_active": true, "kinetic_energy": "O 89%", "motion": "stretches Ge–O"}, {"frequency_cm-1": 651, "symmetry": "B2", "relative_intensity": null, "raman_active": true, "kinetic_energy": "O 95%", "motion": "stretches Ge–O"}, {"frequency_cm-1": 685, "symmetry": "B2", "relative_intensity": null, "raman_active": true, "kinetic_energy": "O 77%"}, {"frequency_cm-1": 723, "symmetry": "A1 (∥ c)", "relative_intensity": 1, "raman_active": true, "kinetic_energy": "O 100%", "motion": "stretches Ge–O and Cr–O"}, {"frequency_cm-1": 729, "symmetry": "B2", "relative_intensity": null, "raman_active": true, "kinetic_energy": "O 74%", "motion": "stretches Cr–O"}, {"frequency_cm-1": 781, "symmetry": "A1 (∥ c)", "relative_intensity": 0, "raman_active": true, "kinetic_energy": "O 100%"}, {"frequency_cm-1": 820, "symmetry": "B2", "relative_intensity": null, "raman_active": true, "kinetic_energy": "O 99%"}]}}, "ground_state": {"method": "r²SCAN+U", "program": "dft", "energy_above_hull_meV_per_atom": 49, "magnetic_order": "antiferromagnetic"}, "notes_on_the_results": {"notes": ["The mode at 81i cm⁻¹ would give the strongest line if its frequency were real. No line or strength counts as a value, since the structure is unstable.", "The Born charges, as means over directions and each element's atoms, are 5.64 for Cr, 6.79 for Ti, 4.82 for Ge and −2.88 for O. A line's dipole needn't follow from the mean Born charges, since their principal values run from 4.09 to 7.08 for Cr and from −5.27 to −1.39 for O.", "An imaginary frequency means that in r²SCAN+U the crystal would distort along that vibration. Moving the atoms along the vibration at 81i cm⁻¹ would lower the space group to Cm or Pc, or further, depending on how its components are combined.", "The remaining notes are on the crystal's structure and ground state.", "In our tests on oxides of tetravalent or pentavalent Cr, so narrow a gap in r²SCAN with a U was typically a quarter of HSE06's. So it may be several times too narrow, though the only one that we could set against measurement was too wide."]}, "run_times": {"this_property": ["r²SCAN+U finite-difference Γ-point phonons with their ground state (36 atoms, 75 k-points, spin-polarised): 14 min on 16 vCPUs (AMD EPYC).", "r²SCAN+U single point with Berry-phase polarisation, 22 runs (36 atoms, 6×6×6 k-mesh, spin-polarised): 19 s to 6.3 min each on 16 vCPUs, summing to 64 min.", "HSE06 single point (36 atoms, 32 k-points, spin-polarised): 11 min on 16 vCPUs (Intel Xeon).", "HSE06 DFPT permittivity and Born charges with their ground state (36 atoms, 32 k-points, further k-points of its own for the field's response, spin-polarised): 11 min on 32 vCPUs (Intel Xeon).", "Together these used 30 vCPU-hours."]}}